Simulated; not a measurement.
{"formula": "Fr2GeP2", "space_group": "Ibam", "property": "spin–orbit splittings at the band edges", "method": {"name": "r²SCAN with spin–orbit coupling", "program": "dft", "known_error": "In our tests on 11 semiconductors with no atom heavier than tellurium, r²SCAN's split-off energies were typically 5% under the measured ones (in Carrier and Wei, arXiv:cond-mat/0403409), while its gaps are usually too narrow, and its spin splittings have had only one test against measurement (Sakano et al., arXiv:1205.3005)."}, "notes": ["The bands, and so the gap, were made self-consistent with spin–orbit coupling, with no atom moved.", "The crystal has an inversion, which with time reversal keeps every level twofold, so no band's spins are split.", "Coordinates of k are in the reciprocal axes of the conventional cell.", "The remaining notes are on the crystal's structure and ground state.", "Nearly all the compounds of Fr from which the hull is built are copies of like elements' compounds, so a missing competing phase is likelier than usual.", "The gap in r²SCAN+rVV10 is typically 20 to 30% too narrow, by our tests."], "values": {"r²SCAN_gap_without_the_coupling_eV": 1.3, "r²SCAN_gap_with_the_coupling_eV": 1.31, "valence_top_at": "zone-boundary point k = (0, 1, 0)", "conduction_bottom_at": "near k = (0.38, 0, 0.35)", "valence_spin_splitting_meV": 0, "valence_spin_splitting_coefficient_α_eV_Å": 0, "conduction_spin_splitting_meV": 0, "conduction_spin_splitting_coefficient_α_eV_Å": 0}, "structure": {"cell": {"a": 7.554, "b": 14.504, "c": 6.4}, "sites": [["Fr", "8j", 0.1659, 0.3503, 0], ["Ge", "4a", 0, 0, 0.25], ["P", "8j", 0.1566, 0.0879, 0]], "relaxed_in": "r²SCAN+rVV10", "starting_structure": "a guess, made by putting other elements into another crystal's structure, with its cell estimated from like compounds, by learned potentials and a fit to DFT's volumes"}, "ground_state": {"method": "r²SCAN+rVV10", "program": "dft", "energy_above_hull_meV_per_atom": 0, "magnetic_order": "none"}, "notes_on_the_results": {"notes": ["Without the coupling, neither edge is a threefold level that lies clear of the other bands, so no split-off energy is given."]}, "run_times": {"this_property": ["r²SCAN single point, 2 runs (10 atoms): 13 s (120 k-points) and 20 s (32 k-points) on 4 vCPUs.", "r²SCAN single point with band energies, 2 runs (10 atoms, 32 k-points): 30 s (bands at 44 k-points) and 44 s (bands at 61 k-points) on 4 vCPUs (Intel Xeon).", "r²SCAN+SOC single point with band energies (10 atoms, 32 k-points, with a search for the band edges over many further k-points): 8.1 min on 16 vCPUs (Intel Xeon).", "Together these used 2.3 vCPU-hours."]}}